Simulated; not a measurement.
{"formula": "Sm", "space_group": "R-3m", "property": "relaxed structure and ground state", "method": {"name": "OFR2", "program": "VASP 6.6.1", "in_general": "The crystal is relaxed with density functional theory in VASP, a plane-wave PAW code, using OFR2, a meta-GGA functional that takes the density's Laplacian in place of the orbitals' kinetic energy, with spin. DFT starts from a learned potential's guess (PET-MAD or PET-OMat) where that lies near the starting structure, and from the starting structure too where the guess goes far. A few collinear magnetic orders are tried wherever a moment survives, and the relaxation keeps the starting symmetry unless such an order lowers it. All this is at 0 K, for perfectly ordered crystals, without zero-point energy, spin–orbit coupling, a Hubbard U or long-range dispersion forces. VASP gives the energies, forces and stresses, and our own optimiser moves the atoms and the cell, with the stress corrected for the finite cutoff. In our tests 14 of 17 magnets with up to four atoms gave a result, for 4 to 38 core-hours each, and most larger ones hadn't after three hours on 16 CPUs. Its stress missed its energy's slope by enough to move the volumes of elemental H, Mn and Fe by 4 to 5%, and its forces on Zr were noisy by up to 0.08 eV/Å. Two elements that it doesn't take here converged in it to energies that seem too low by over 0.1 eV per atom, and a compound could do the same.", "caveats": ["Holding 4f in the core can leave false steps in formation energy against La and Lu, which keep it in the valence. We haven't measured them in OFR2. A frozen 4f shell overstates the lanthanides' contraction. In our r²SCAN tests against measured cells, insulators' volumes were typically 2% too large with Pr or Nd and 1 to 2% too small with Dy to Tm, against 0.5% too large with Y, La or Lu.", "Our PAW files hold the 4f electrons of Sm in the core, as those of a trivalent ion, so its 4f moments and levels are left out unless a method treats that shell by name."]}, "notes": ["Sm is calculated as trivalent, with its 4f electrons held in the core, so their moment and levels are left out.", "Holding 4f in the core can leave false steps in formation energy against La and Lu, which keep it in the valence. We haven't measured them in OFR2. A frozen 4f shell overstates the lanthanides' contraction. In our r²SCAN tests against measured cells, insulators' volumes were typically 2% too large with Pr or Nd and 1 to 2% too small with Dy to Tm, against 0.5% too large with Y, La or Lu."], "values": {"volume_Å3_per_atom": 32.96, "density_g_per_cm3": 7.57, "formation_energy_eV_per_atom": 0.0, "band_gap_eV": 0.0, "magnetic_order_without_4f_moments": "none"}, "structure": {"cell": {"a": 3.625, "c": 26.069}, "sites": [["Sm", "3a", 0, 0, 0], ["Sm", "6c", 0, 0, 0.2224]], "relaxed_in": "OFR2", "starting_structure": "a measured one from the Crystallography Open Database", "before_relaxation": {"space_group": "R-3m", "cell": {"a": 3.621, "c": 26.249}, "sites": [["Sm", "3a", 0, 0, 0], ["Sm", "6c", 0, 0, 0.2222]]}}, "measured": ["Measured at an unlisted temperature: a = 3.621 Å and c = 26.249 Å (Daane et al., Acta Crystallographica, 1954; COD 9014498). The relaxed volume is 0.5% smaller. In the measured cell, the relaxed fractional coordinates put every atom within 0.01 Å of its measured place."], "notes_on_the_results": {"notes": ["Relaxed Sm: space group R-3m, 3 atoms in the primitive cell, 32.96 Å³ per atom, 7.57 g/cm³", "Neighbours: Sm1 has 12 Sm (6 at 3.57 and 6 at 3.62 Å) [cuboctahedron]. Sm2 has 12 Sm (3 at 3.57, 3 at 3.58 and 6 at 3.62 Å) [anticuboctahedron].", "Formation energy: 0.000 eV per atom, from rhombohedral Sm (space group R-3m).", "Magnetism: no moments. No lower state came from starting with parallel or opposed spins. Sm's 4f moment is left out, since its 4f electrons are held in the core.", "Band gap (OFR2): none, so it is a metal. The density of states at the Fermi level, averaged over about 0.1 eV, is 1.23 per eV per atom."]}, "run_times": {"this_calculation": ["VASP, OFR2 single point, 6 runs (3 atoms, light settings): from 25 s (338 k-points) to 6.3 min (338 k-points, spin-polarised) on 4 vCPUs, summing to 15 min.", "VASP, OFR2 single point (6 atoms, 196 k-points, spin-polarised, light settings): 3.6 min on 16 vCPUs (AMD EPYC).", "The learned potential PET-OMat, finite-difference Hessian to precondition DFT's relaxation, 2 runs (3 atoms): 8 to 12 s each on 4 vCPUs.", "VASP, OFR2 relaxation (3 atoms, 242 k-points, 4 steps): 88 s on 4 vCPUs (Intel Xeon).", "VASP, OFR2 relaxation (3 atoms, 1,250 k-points, 4 steps): 4.1 min on 16 vCPUs (AMD EPYC).", "VASP, OFR2 single point with band energies (3 atoms, 578 k-points, bands at 144 k-points): 64 s on 16 vCPUs (Intel Xeon).", "Together these used 3.4 vCPU-hours."]}}